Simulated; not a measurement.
{"formula": "LiMg2AtO6", "space_group": "R3", "property": "spin–orbit splittings at the band edges", "method": {"name": "r²SCAN with spin–orbit coupling", "program": "dft", "known_error": "In our tests on 11 semiconductors with no atom heavier than tellurium, r²SCAN's split-off energies were typically 5% under the measured ones (in Carrier and Wei, arXiv:cond-mat/0403409), while its gaps are usually too narrow, and its spin splittings have had only one test against measurement (Sakano et al., arXiv:1205.3005)."}, "notes": ["The bands, and so the gap, were made self-consistent with spin–orbit coupling, with no atom moved.", "Coordinates of k are in the reciprocal axes of the conventional cell.", "The remaining notes are on the crystal's structure and ground state.", "Nearly all the compounds of At from which the hull is built are copies of like elements' compounds, so a missing competing phase is likelier than usual.", "Spin–orbit coupling, left out unless a result names it, is strong in At. In our r²SCAN tests it raised four astatides' formation energies by 0.2 eV per At atom, lowered KAtF₄'s by as much, and narrowed the astatides' gaps by up to 0.9 eV.", "The gap in r²SCAN is typically 20 to 30% too narrow, by our tests."], "values": {"r²SCAN_gap_without_the_coupling_eV": 1.83, "r²SCAN_gap_with_the_coupling_eV": 1.86, "valence_top_at": "near k = (0.07, 0.46, 0.96)", "conduction_bottom_at": "Γ", "valence_spin_splitting_meV": 1, "valence_spin_splitting_coefficient_α_eV_Å": "under 0.05", "conduction_spin_splitting_meV": 0, "conduction_spin_splitting_coefficient_α_eV_Å": "under 0.05"}, "structure": {"cell": {"a": 5.239, "c": 14.302}, "sites": [["Li", "3a", 0, 0, 0], ["Mg", "3a", 0, 0, 0.2217], ["Mg", "3a", 0, 0, 0.7306], ["At", "3a", 0, 0, 0.5293], ["O", "9b", 0.0175, 0.3263, 0.1265], ["O", "9b", 0.0456, 0.6779, 0.286]], "relaxed_in": "r²SCAN", "starting_structure": "a guess, made by putting other elements into another crystal's structure, with its cell estimated from like compounds, by learned potentials and a fit to DFT's volumes"}, "ground_state": {"method": "r²SCAN", "program": "dft", "energy_above_hull_meV_per_atom": 80, "magnetic_order": "none"}, "notes_on_the_results": {"notes": ["Without the coupling, neither edge is a threefold level that lies clear of the other bands, so no split-off energy is given.", "Spins at the valence edge: the band's two branches lie 1.2 meV apart. The edge lies 0.090 Å⁻¹ from the zone-boundary point k = (0, 0.5, 1), where time reversal makes them meet, and under 1 meV higher than the band there. Near that point they have no splitting that is linear in k, or one with a coefficient under 0.05 eV Å. The fit gives about 0.012, which is too small to be resolved here.", "Spins at the conduction edge: the band's two branches lie within 1 meV of each other. Near Γ they have no splitting that is linear in k, or one with a coefficient under 0.05 eV Å. The fit gives about 0.034, which is too small to be resolved here."]}, "run_times": {"this_property": ["r²SCAN+SOC single point with band energies (10 atoms, 98 k-points, with a search for the band edges over many further k-points): 1.7 min on 16 vCPUs (Intel Xeon)."]}}